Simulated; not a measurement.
{"formula": "La8CoAl2", "space_group": "C2/m", "property": "Bader charges", "method": {"name": "r²SCAN, with Bader's analysis of the density", "program": "our DFT code", "known_error": "In our tests on over 100 crystals, our DFT code's and VASP's mean charges of an element differed by 0.01 e in the median, and by about 0.3 e at most, in perchlorates, where our DFT code's match a calculation with all the electrons."}, "notes": ["Sites are numbered by element in the order of the structure's list, and are given only where an element's atoms differ by 0.05 e or more.", "A Bader charge is not an oxidation state: in a salt it's usually smaller, and in an alloy it also counts how the atoms share the space.", "Our own script averages the atoms' charges, and gives any maximum of the density on a bond between two like atoms of a non-metal or metalloid to those atoms.", "Electrons between the atoms, as in an electride, count as an atom's unless the density has a maximum there.", "The remaining notes are on the crystal's structure and ground state.", "r²SCAN puts the magnetic metals Cr, Fe and Co too low in energy beside many of their compounds, so one that has been made can seem unstable, most of all where that element is among its competing phases."], "caution": "The crystal's structure or ground state is in some doubt; see the notes after the results.", "values": {"mean_charges_e": {"La": 0.63, "Co": -1.73, "Al": -1.66}, "charges_of_unlike_sites_e": {"La1": 0.54, "La2": 0.69, "La3": 0.72, "La4": 0.57}, "mean_basin_volumes_Å3": {"La": 29.1, "Co": 25.4, "Al": 35.7}}, "structure": {"cell": {"a": 18.861, "b": 5.5, "c": 6.849, "beta": 112.06}, "sites": [["La", "4i", 0.0886, 0, 0.3864], ["La", "4i", 0.149, 0, 0.9231], ["La", "4i", 0.2851, 0, 0.7494], ["La", "4i", 0.4957, 0, 0.2139], ["Co", "2a", 0, 0, 0], ["Al", "4i", 0.327, 0, 0.3144]], "relaxed_in": "r²SCAN", "starting_structure": "a calculated one from the Alexandria database"}, "ground_state": {"method": "r²SCAN", "program": "our DFT code", "energy_above_hull_meV_per_atom": 30, "magnetic_order": "antiferromagnetic"}, "notes_on_the_results": {"notes": ["The remaining notes are on the crystal's structure and ground state.", "DFT often gives a metal weak moments that the real one lacks, so this one's may not be real."]}, "run_times": {"this_property": ["Our DFT code, r²SCAN single point with Bader charges, 2 runs (22 atoms, 144 k-points, spin-polarised): 3.5 to 8.3 min each on 16 vCPUs (AMD EPYC)."]}}